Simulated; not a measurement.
{"formula": "LaNiRhSb2", "space_group": "P4/nmm", "property": "magnetic ground state among collinear orders", "method": {"name": "r²SCAN", "program": "dft", "known_error": "On metals with no moment on V to Ni or in an f shell in our tests, it told rightly whether a magnet has a net moment or is an antiferromagnet in 4 of 7, gave moments to 7 of 18 that have no magnetic order, and made weak magnets' moments several times too large. Its competing phases and elements may have used any of our builds. Put on one zero, their energies agreed within 0.13 meV per atom in nine of ten, but about one magnetic run in fifty ended in another state."}, "notes": ["The moments are spins alone, and a site's is that within a sphere whose radius is about 0.4 of its atom's shortest bond.", "The values with spin–orbit coupling rest on a further run, with no atom moved and the spins started along c. All the others leave it out.", "The magnetic orders were compared without spin–orbit coupling, which is strong on Rh, and can change which is lowest."], "caution": "Some of these results are doubtful; see the notes after them.", "values": {"magnetic_order": "antiferromagnetic", "kind_of_order_is_decided_in_this_method": false, "net_moment_μB_per_formula_unit": 0.0, "site_moments_μB": {"Rh": [0.39, -0.39]}, "with_spin_orbit": {"sizes_of_spin_moments_μB": {"Rh": 0.42}}, "without_it_on_the_same_k_points": {"sizes_of_spin_moments_μB": {"Rh": 0.43}}, "list_of_orders": [{"order": "the ground state's order (spins opposed in none of the Rh–Rh pairs at 3.20 Å and all at 10.21 Å)", "energy_meV_per_magnetic_atom": -0.9}, {"order": "parallel spins", "energy_meV_per_magnetic_atom": 0}, {"order": "spins opposed in half of the Rh–Rh pairs at 3.20 Å and all at 10.21 Å (0.2 μB on Rh)", "energy_meV_per_magnetic_atom": 13.9}, {"order": "spins opposed in 1/4 of the Rh–Rh pairs at 3.20 Å and none at 10.21 Å (0.2 μB on Rh)", "energy_meV_per_magnetic_atom": 14.9}]}, "structure": {"origin_choice": 2, "cell": {"a": 4.524, "c": 10.209}, "sites": [["La", "2c", 0.25, 0.25, 0.2466], ["Ni", "2c", 0.25, 0.25, 0.6162], ["Rh", "2a", 0.75, 0.25, 0], ["Sb", "2b", 0.75, 0.25, 0.5], ["Sb", "2c", 0.25, 0.25, 0.8622]], "relaxed_in": "r²SCAN", "starting_structure": "a calculated one from the Open Quantum Materials Database"}, "ground_state": {"method": "r²SCAN", "program": "dft", "energy_above_hull_meV_per_atom": 0}, "notes_on_the_results": {"notes": ["By their coarse meshes of k-points, the list's energies can be several meV off.", "The magnetic order is undecided, since the lowest states are too close to rank with confidence. One of them has a net moment of 0.4 μB per formula unit, and the values are for another. Spins are parallel out to 10.12 Å, and opposed in all of the Rh–Rh pairs at 10.21 Å and in all at 10.70 Å. The spins form alternating (001) layers, 10.2 Å apart. DFT often gives a metal weak moments that the real one lacks, so this one's may not be real.", "This is the lowest state found from ten collinear starts. The list's distances and energies, per Rh, are from rougher runs with fewer k-points, on the structure relaxed from parallel spins. With the full k-points, and relaxed only where that promised a gain, this state lies 0.7 meV per Rh below parallel spins. Relaxing this order promised next to no gain, so its structure is the one to which the parallel start relaxed. The list leaves out further states, from +15.2 up."]}}